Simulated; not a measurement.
{"formula": "InVO4", "space_group": "Cmcm", "property": "relaxed structure and ground state", "method": {"name": "PBE", "program": "VASP 6.6.1", "in_general": "The crystal is relaxed with density functional theory in VASP, a plane-wave PAW code, using PBE, a GGA functional, with spin. DFT starts from a learned potential's guess (PET-MAD or PET-OMat) where that lies near the starting structure, and from the starting structure too where the guess goes far. A few collinear magnetic orders are tried wherever a moment survives, and the relaxation keeps the starting symmetry unless such an order lowers it. All this is at 0 K, for perfectly ordered crystals, without zero-point energy, spin–orbit coupling, a Hubbard U or long-range dispersion forces. VASP gives the energies, forces and stresses, and our own optimiser moves the atoms and the cell, with the stress corrected for the finite cutoff."}, "values": {"volume_Å3_per_atom": 14.14, "density_g_per_cm3": 4.5, "formation_energy_eV_per_atom": -2.056, "band_gap_eV": 3.0, "least_direct_gap_eV": 3.04, "magnetic_order": "none"}, "structure": {"cell": {"a": 5.791, "b": 8.697, "c": 6.738}, "sites": [["In", "4a", 0, 0, 0], ["V", "4c", 0, 0.3569, 0.25], ["O", "8f", 0, 0.2456, 0.0482], ["O", "8g", 0.2434, 0.9718, 0.25]], "relaxed_in": "PBE", "starting_structure": "a measured one from the Crystallography Open Database", "before_relaxation": {"space_group": "Cmcm", "cell": {"a": 5.765, "b": 8.542, "c": 6.592}, "sites": [["In", "4a", 0, 0, 0], ["V", "4c", 0, 0.3626, 0.25], ["O", "8f", 0, 0.2503, 0.0434], ["O", "8g", 0.2407, 0.9787, 0.25]]}}, "measured": ["Measured at an unlisted temperature: a = 5.765 Å, b = 8.542 Å and c = 6.592 Å (Touboul and Tolédano, Acta Crystallographica B 36, 240, 1980; COD 2106117). The relaxed volume is 4.5% larger. In the measured cell, the relaxed fractional coordinates put every atom within 0.07 Å of its measured place."], "notes_on_the_results": {"notes": ["Relaxed InVO₄: space group Cmcm, 12 atoms in the primitive cell, 14.14 Å³ per atom, 4.50 g/cm³", "Neighbours: In has 6 O (2 at 2.16 and 4 at 2.21 Å) [InO₆ octahedron, angles 79 to 101°]. V has 4 O (2 at 1.67 and 2 at 1.79 Å) [VO₄ tetrahedron]. O1 has 1 V at 1.67 Å and 1 In at 2.16 Å (V–O–In 134°). O2 has 1 V at 1.79 Å and 2 In at 2.21 Å. The shortest In–In distance is 3.37 Å and In–V 3.53 Å.", "Formation energy: −2.056 eV per atom, from tetragonal In (space group I4/mmm), bcc V (space group Im-3m) and O₂ molecules.", "Magnetism: no moments survive from a start with parallel spins.", "Band gap (PBE): 3.00 eV, indirect, from Γ to a point near k = (0.25, 1, 0). The least direct gap is 3.04 eV, at the zone-boundary point k = (0, 1, 0). Here k is in the reciprocal axes of the conventional cell."]}, "run_times": {"this_calculation": ["VASP, PBE single point, 2 runs (12 atoms): 58 s (32 k-points, spin-polarised, light settings) and 74 s (128 k-points) on 16 vCPUs.", "The learned potential PET-OMat, finite-difference Hessian to precondition DFT's relaxation (12 atoms): 10 s on 4 vCPUs (Intel Xeon).", "VASP, PBE relaxation (12 atoms, 32 k-points, 3 steps): 99 s on 16 vCPUs (AMD EPYC).", "VASP, PBE single point with band energies (12 atoms, 60 k-points, bands at 94 k-points): 2.7 min on 16 vCPUs (Intel Xeon).", "Together these used 1.7 vCPU-hours."]}}